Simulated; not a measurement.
{"material": "amorphous Ta₂O₅", "defect": "Co in place of Ta", "method": "These results are calculated by density functional theory, in the hybrid HSE06 unless a key names another functional. The film is modelled by 6 periodic cells, with no surface, which were chosen from 8 for a low energy and a wide gap. First the learned potential PET-MAD-S 1.6 quenched them from the melt at about 70 K/ps, with springs to keep hot anions from pairing. r²SCAN then aged each by keeping whichever of over 100 local disturbances lowered it, and r²SCAN+rVV10 relaxed it to zero stress. Plain r²SCAN then relaxed its atoms once more. Each site is a random Ta atom of a cell. The film only relaxes about the defect, and isn't melted or annealed with it, so an impurity that was there during growth may be bonded otherwise. Our plane-wave PAW DFT code relaxed each charge at fixed volume and spin, first in r²SCAN (500 eV) from distorted starts and from the neighbouring charges' structures, and then in HSE06 (450 eV) from the best of those, at Γ. Spin–orbit coupling and zero-point motion are left out. Charged cells have Kumagai and Oba's correction, and vertical levels that of Gake et al., both in our own code, with the film's dielectric constants from perturbation theory in r²SCAN, at Γ in one to three of its cells.", "known_error": "In our tests, mostly on vacancies, H and main-group guests in oxides and nitrides, a site's thermodynamic level in HSE06 moved by 0.05 eV in VASP at the same structures (root mean square), by 0.2 in a cell four times as large, and by 0.2 with 60% more starts, which moved a mean of six sites by 0.1. Most hardly moved, and a few by 1 eV or more. Those starts moved HSE06's vertical levels by 0.4 eV, and formation energies in both HSE06 and r²SCAN by 0.2, apart from two sites in Si₃N₄. Where we compared them, HSE06's gaps of such cells lay from about 1.5 eV under measured ones (SiO₂ and AlN) to about 1 over (Nb₂O₅), so whether a level near an edge is in a real film's gap isn't settled.", "check_against_measurements": "In HSE06, eleven vertical levels in amorphous oxides were 0.9 eV from measured absorption, photoemission and detrapping energies (root mean square), which misses our bar of 0.6, though an absorption also has the attraction that these leave out. The error in a change was 1.2 eV, against 2.1 for predicting none. HSE06's thermodynamic levels in two silicate glasses failed against redox potentials in melts: under 80% of pairs were in order, and changes were worse than predicting none. A melt compensates each charge and these cells don't, and the errors follow the defect's charge, by about 1 eV for each unit.", "definitions": "A level is the Fermi level at which two relaxed charges are equal in energy, whatever barrier lies between them. A vertical level keeps the atoms of its first charge, and has no attraction between electron and hole. Each method's edges are its own highest filled and lowest empty levels of the same cell with nothing added. They can be tail states, and they and the film's own traps can lie on the miscoordinated atoms that a fast quench leaves. U is the level at which a charge gains an electron less that at which it loses one. It is given only at sites where every carrier is on or beside the defect, and the spin on the Co changes in both steps with no bond between anions made or broken, so its mean needn't be the difference of the mean levels. A carrier counts as spread if under about half of it lies in a sphere of 15 atoms' volume. So small a cell can't hold a shallow, hydrogen-like state. A state with no unpaired electron is spin-restricted. Each method has its own state of each charge, which is the lowest that it found, except that one with a spread carrier has to be 0.7 eV lower to count, and one with a carrier trapped elsewhere 0.5 eV. Charges that weren't tried can be lower, as the film itself can trap further carriers. A bond is any contact within 0.45 Å of the covalent radii's sum that no third atom bridges at over 80°. Formation energies have the Fermi level at the method's own valence edge, and exchange atoms with fcc Co and bcc Ta. They leave out what the glass itself gained, where undoing the defect shows a gain. If the Co held all the change, its formal valence would be the charge plus 5. An atom's spin or share is that in its Voronoi cell.", "charges_tried": ["0", "−1", "−2", "−3", "−4"], "site": "1 of 6", "place_angstrom": [-0.04, 2.52, 2.77], "bonds_of_the_Ta_that_was_there_in_r2scan": "O at 1.89, O at 1.94, O at 2.01, O at 2.01, O at 2.03, O at 2.05 Å", "the_host_cells_atoms_by_number_of_bonds_in_r2scan": {"O": {"2": 53, "3": 22}, "Ta": {"5": 9, "6": 20, "7": 1}}, "structure_before_relaxing_made_from_the_r2scan_host": {"lattice_angstrom": [[11.413, -0.349, -0.217], [-0.349, 11.32, 0.13], [-0.217, 0.13, 11.125]], "positions_angstrom": {"O1": [8.39, 8.03, 9.64], "O2": [5.21, 3.06, 1.51], "O3": [7.69, 10.3, 8.72], "O4": [4.25, 1.83, 8.13], "O5": [6.27, 1.08, 4.28], "O6": [5.85, 6.81, 9.1], "O7": [4.13, 5.44, 6.31], "O8": [10.69, 1.02, 4.06], "O9": [8.63, 0.53, 6.04], "O10": [5.92, 9.08, 10.5], "O11": [3.2, 9.25, 10.87], "O12": [-0.06, 3.34, 7.17], "O13": [9.57, 10.36, 0.02], "O14": [6.86, 10.73, 1.04], "O15": [0.57, 10.47, 2.25], "O16": [1.5, 1.7, 1.94], "O17": [8.65, 8.27, 1.44], "O18": [6.28, 3.87, 9.94], "O19": [6.14, 5.51, 0.68], "O20": [3.11, 7.39, 8.04], "O21": [9.28, 5.94, 2.8], "O22": [1.87, -0.03, 10.65], "O23": [9.98, 3.54, 9.46], "O24": [7.25, 4.32, 3.04], "O25": [9.88, 3.52, 2.8], "O26": [8.43, 2.85, 4.96], "O27": [3.79, 1.83, 3.54], "O28": [4.26, 0.06, 5.82], "O29": [0.79, 9.4, 8.11], "O30": [2.76, 4.32, 2.14], "O31": [4.85, 0.27, 10.2], "O32": [7.99, 2.65, 7.74], "O33": [5.07, 8.6, 1.82], "O34": [8.62, 4.3, 0.26], "O35": [10.56, 4.83, 5.13], "O36": [10.38, 7.06, 7.51], "O37": [-0.1, 9.56, 10.89], "O38": [4.64, -0.11, 1.82], "O39": [7.36, 7.9, 7.12], "O40": [9.51, 7.58, 5.26], "O41": [2.03, 5.76, 4.74], "O42": [10.84, 8.05, 3.03], "O43": [1.51, 5.67, 7.2], "O44": [3.31, 2.27, -0.01], "O45": [3.38, 6.04, 10.67], "O46": [-0.06, 10.22, 5.11], "O47": [5.37, 9.81, 4.08], "O48": [7.79, 2.05, 1.37], "O49": [1.08, 4.5, 9.56], "O50": [0.58, 5.94, 2.25], "O51": [5.66, 3.14, 6.14], "O52": [4.26, 6.37, 3.05], "O53": [8.23, 5.36, 8.29], "O54": [10.3, 0.76, 1.53], "O55": [6.51, 0.71, 7.27], "O56": [1.75, 1.97, 8.68], "O57": [1.31, 8.18, 5.63], "O58": [0.87, 3.44, 4.14], "O59": [4.16, 7.89, 5.22], "O60": [0.0, 1.75, 10.65], "O61": [-0.08, 3.71, 1.16], "O62": [7.08, 7.5, 3.71], "O63": [2.76, 10.75, 8.67], "O64": [1.24, 7.51, 9.92], "O65": [10.34, 6.47, 0.13], "O66": [8.16, 1.45, 9.95], "O67": [2.15, 7.98, 2.87], "O68": [8.76, 9.84, 3.85], "O69": [7.89, 5.47, 5.55], "O70": [9.85, 9.88, 6.76], "O71": [5.2, 9.53, 7.87], "O72": [10.32, 0.97, 8.2], "O73": [2.59, 10.44, 4.03], "O74": [3.85, 4.58, 8.75], "O75": [2.52, 3.27, 6.22], "Ta76": [1.1, 9.34, 3.69], "Ta77": [3.37, 2.61, 1.91], "Ta78": [4.61, 0.02, 3.74], "Ta79": [1.64, 9.44, 9.86], "Ta80": [3.16, 1.22, 9.7], "Ta81": [8.88, 4.51, 4.22], "Ta82": [5.29, 7.96, 3.55], "Ta83": [5.01, 10.03, 0.52], "Ta84": [5.13, 5.49, 10.12], "Ta85": [-0.27, 8.85, 6.7], "Ta86": [9.63, 10.88, 5.09], "Ta87": [9.72, 8.22, -0.1], "Ta88": [4.08, 3.7, 7.03], "Ta89": [6.92, 3.82, 1.33], "Ta90": [2.92, 6.97, 6.23], "Ta91": [0.11, 2.85, 9.08], "Ta92": [0.8, 4.33, 5.88], "Ta93": [10.36, 4.92, 1.32], "Ta94": [4.39, 11.24, 7.65], "Ta95": [8.16, 3.8, 9.28], "Ta96": [2.38, 6.06, 2.94], "Ta97": [8.63, 6.63, 6.84], "Ta98": [8.56, 0.57, 0.56], "Ta99": [8.53, 0.69, 8.09], "Ta100": [6.61, 8.67, 8.83], "Ta101": [0.32, 0.05, 0.55], "Ta102": [9.0, 7.9, 3.32], "Ta103": [2.12, 6.02, 9.21], "Ta104": [7.01, 1.89, 5.72], "Co105": [-0.04, 2.52, 2.77]}}, "gap_in_hse06_ev": 4.85, "gap_in_r2scan_ev": 3.75, "levels": [{"charges": "0/−1", "above_valence_edge_in_hse06_ev": 1.62, "below_conduction_edge_in_hse06_ev": 3.23, "above_valence_edge_in_r2scan_ev": 0.76, "notes_on_hse06": ["Here a carrier lies mainly on the film's atoms beyond the defect's first neighbours at charge −1, in a trap that the film has anyway or that the defect made."]}, {"charges": "−1/−2", "above_valence_edge_in_hse06_ev": 1.74, "below_conduction_edge_in_hse06_ev": 3.11, "above_valence_edge_in_r2scan_ev": 1.31, "notes_on_hse06": ["Here a carrier lies mainly on the film's atoms beyond the defect's first neighbours at charge −1, in a trap that the film has anyway or that the defect made."]}, {"charges": "−2/−3", "above_valence_edge_in_hse06_ev": 2.42, "below_conduction_edge_in_hse06_ev": 2.43, "above_valence_edge_in_r2scan_ev": 2.05}, {"charges": "−3/−4", "above_valence_edge_in_hse06_ev": 4.97, "below_conduction_edge_in_hse06_ev": -0.11, "above_valence_edge_in_r2scan_ev": 3.81, "notes_on_hse06": ["Here it lies above the conduction edge, so charge −4 is at best metastable."]}], "vertical_levels": [{"from_charge": "0", "to_charge": "−1", "above_valence_edge_in_hse06_ev": 3.95, "below_conduction_edge_in_hse06_ev": 0.9}, {"from_charge": "−2", "to_charge": "−1", "above_valence_edge_in_hse06_ev": 0.19, "below_conduction_edge_in_hse06_ev": 4.66}, {"from_charge": "−2", "to_charge": "−3", "above_valence_edge_in_hse06_ev": 3.61, "below_conduction_edge_in_hse06_ev": 1.24}, {"from_charge": "−3", "to_charge": "−2", "above_valence_edge_in_hse06_ev": 1.47, "below_conduction_edge_in_hse06_ev": 3.38}, {"from_charge": "−4", "to_charge": "−3", "above_valence_edge_in_hse06_ev": 3.73, "below_conduction_edge_in_hse06_ev": 1.12}], "u_by_charge_in_hse06_ev": {"−3": 2.55}, "states_in_hse06": [{"charge": "0", "unpaired_electrons": 0, "carriers": "on or beside the defect", "lowest_of_the_charges_tried_at_fermi_levels": "below 1.62 eV", "formation_energy_in_r2scan_ev": 9.54, "bonds_of_the_added_Co": "O at 1.83, O at 1.89, O at 1.90, O at 1.91, O at 1.99, O at 2.04 Å", "new_bonds_between_anions": ["O50–O61 at 1.45 Å"], "other_minima": [{"uncorrected_energy_over_this_in_hse06_ev": 0.76, "unpaired_electrons": 2}, {"uncorrected_energy_over_this_in_hse06_ev": 0.78, "unpaired_electrons": 4}, {"uncorrected_energy_over_this_in_hse06_ev": 0.91, "unpaired_electrons": 2}, {"uncorrected_energy_over_this_in_hse06_ev": 0.9, "unpaired_electrons": 4}, {"uncorrected_energy_over_this_in_hse06_ev": 2.37, "unpaired_electrons": 0}], "unpaired_electrons_tried_in_either_method": [0, 2, 4], "starts": {"HSE06": 12, "r²SCAN": 23}, "largest_force_ev_per_angstrom": 0.014, "relaxed_positions_of_atoms_that_moved_over_0.15_angstrom": {"O1": [8.43, 8.11, 9.79], "O2": [5.14, 2.86, 1.82], "O13": [9.6, 10.46, 0.23], "O16": [1.38, 1.61, 1.94], "O19": [5.97, 5.32, 0.71], "O27": [3.59, 1.6, 3.68], "O28": [4.17, -0.1, 5.85], "O30": [2.82, 4.14, 2.24], "O42": [10.77, 7.92, 3.1], "O50": [0.59, 5.31, 1.95], "O54": [10.3, 1.1, 1.4], "O56": [1.83, 2.15, 8.75], "O61": [0.22, 4.01, 1.41], "O65": [10.36, 6.6, 0.38], "O67": [1.82, 7.66, 2.67], "O70": [10.01, 10.04, 6.74], "O73": [2.71, 10.04, 3.92], "Ta76": [1.04, 9.2, 3.6], "Ta77": [3.22, 2.38, 2.03], "Ta86": [9.73, 10.98, 5.01], "Ta87": [9.75, 8.38, 0.01], "Ta89": [6.72, 3.71, 1.49], "Ta93": [10.01, 4.99, 1.33], "Ta96": [2.47, 5.91, 2.91], "Ta101": [0.36, 0.32, 0.7], "Ta102": [8.93, 8.02, 3.39], "Co105": [-0.18, 2.63, 2.79]}}, {"charge": "−1", "unpaired_electrons": 3, "carriers": "some trapped elsewhere in the film", "lowest_of_the_charges_tried_at_fermi_levels": "above 1.62 eV and below 1.74 eV", "formation_energy_in_r2scan_ev": 10.3, "correction_included_in_hse06_ev": 0.23, "bonds_of_the_added_Co": "O at 1.90, O at 1.97, O at 2.06, O at 2.10, O at 2.13 Å", "new_bonds_between_anions": ["O50–O61 at 1.44 Å"], "atoms_with_most_spin": [{"atom": "Co105", "spin": 2.74}], "trapped_pairs": [{"what": "two holes, in a new bond", "mainly_on": [{"atom": "O50", "from_the_added_atom_angstrom": 3.5, "bonds": "O at 1.44, Ta at 2.08, Ta at 2.12 Å"}, {"atom": "O61", "from_the_added_atom_angstrom": 3.0, "bonds": "O at 1.44, Ta at 1.94 Å"}]}], "other_minima": [{"uncorrected_energy_over_this_in_hse06_ev": 0.55, "unpaired_electrons": 3, "carriers": "on or beside the defect"}, {"uncorrected_energy_over_this_in_hse06_ev": 0.56, "unpaired_electrons": 1, "carriers": "on or beside the defect"}, {"uncorrected_energy_over_this_in_hse06_ev": 0.62, "unpaired_electrons": 5, "carriers": "on or beside the defect"}, {"uncorrected_energy_over_this_in_hse06_ev": 0.82, "unpaired_electrons": 1}, {"uncorrected_energy_over_this_in_hse06_ev": 2.46, "unpaired_electrons": 5}], "unpaired_electrons_tried_in_either_method": [1, 3, 5], "starts": {"HSE06": 6, "r²SCAN": 19}, "largest_force_ev_per_angstrom": 0.024, "relaxed_positions_of_atoms_that_moved_over_0.15_angstrom": {"O2": [5.14, 2.91, 1.7], "O8": [10.7, 0.94, 4.28], "O16": [1.47, 1.6, 1.75], "O19": [6.04, 5.39, 0.69], "O25": [9.93, 3.6, 2.59], "O27": [3.64, 1.69, 3.56], "O50": [0.65, 5.67, 2.0], "O61": [0.39, 4.65, 1.02], "O65": [10.32, 6.66, 0.24], "O67": [1.98, 7.81, 2.8], "O69": [7.99, 5.48, 5.41], "O73": [2.64, 10.22, 3.98], "Ta77": [3.19, 2.47, 1.93], "Ta81": [8.99, 4.41, 4.11], "Ta87": [9.71, 8.41, -0.09], "Ta89": [6.75, 3.72, 1.4], "Ta93": [10.05, 5.03, 1.2], "Ta101": [0.35, 0.24, 0.62], "Co105": [-0.09, 2.38, 2.98]}}, {"charge": "−2", "unpaired_electrons": 4, "carriers": "on or beside the defect", "lowest_of_the_charges_tried_at_fermi_levels": "above 1.74 eV and below 2.42 eV", "formation_energy_in_r2scan_ev": 11.61, "correction_included_in_hse06_ev": 0.45, "bonds_of_the_added_Co": "O at 1.82, O at 1.96, O at 2.00, O at 2.09, O at 2.09, O at 2.13 Å", "atoms_with_most_spin": [{"atom": "Co105", "spin": 3.21}, {"atom": "O58", "spin": 0.24, "from_the_added_atom_angstrom": 1.8, "bonds": "Co at 1.82, Ta at 1.88 Å"}, {"atom": "O61", "spin": 0.12, "from_the_added_atom_angstrom": 2.1, "bonds": "Ta at 1.79, Co at 2.09 Å"}], "other_minima": [{"uncorrected_energy_over_this_in_hse06_ev": 0.05, "unpaired_electrons": 4}, {"uncorrected_energy_over_this_in_hse06_ev": 0.19, "unpaired_electrons": 2}, {"uncorrected_energy_over_this_in_hse06_ev": 0.44, "unpaired_electrons": 0}, {"uncorrected_energy_over_this_in_hse06_ev": 2.85, "unpaired_electrons": 4, "carriers": "some trapped elsewhere in the film"}, {"uncorrected_energy_over_this_in_hse06_ev": 2.96, "unpaired_electrons": 2, "carriers": "some trapped elsewhere in the film"}], "unpaired_electrons_tried_in_either_method": [0, 2, 4], "starts": {"HSE06": 8, "r²SCAN": 17}, "largest_force_ev_per_angstrom": 0.02, "relaxed_positions_of_atoms_that_moved_over_0.15_angstrom": {"O16": [1.52, 1.6, 1.77], "Ta77": [3.23, 2.54, 1.9], "Ta101": [0.38, 0.2, 0.65]}}, {"charge": "−3", "unpaired_electrons": 3, "carriers": "on or beside the defect", "lowest_of_the_charges_tried_at_fermi_levels": "above 2.42 eV", "formation_energy_in_r2scan_ev": 13.66, "correction_included_in_hse06_ev": 0.85, "bonds_of_the_added_Co": "O at 1.92, O at 1.98, O at 2.02, O at 2.12, O at 2.14 Å", "atoms_with_most_spin": [{"atom": "Co105", "spin": 2.74}], "unpaired_electrons_tried_in_either_method": [1, 3], "starts": {"HSE06": 1, "r²SCAN": 12}, "largest_force_ev_per_angstrom": 0.022, "relaxed_positions_of_atoms_that_moved_over_0.15_angstrom": {"O8": [10.67, 0.93, 4.24], "O16": [1.52, 1.61, 1.71], "O21": [9.14, 6.01, 2.91], "O23": [9.96, 3.58, 9.22], "O25": [9.95, 3.58, 2.65], "O60": [-0.08, 1.7, 10.5], "O61": [0.0, 4.0, 0.57], "Ta77": [3.21, 2.56, 1.87], "Ta81": [9.0, 4.46, 4.11], "Ta93": [10.42, 4.8, 1.16], "Ta101": [0.36, 0.2, 0.62], "Co105": [-0.05, 2.36, 2.95]}}, {"charge": "−4", "unpaired_electrons": 2, "carriers": "on or beside the defect", "formation_energy_in_r2scan_ev": 17.47, "correction_included_in_hse06_ev": 1.27, "bonds_of_the_added_Co": "O at 1.95, O at 1.99, O at 2.07, O at 2.14, O at 2.16 Å", "atoms_with_most_spin": [{"atom": "Co105", "spin": 2.4}, {"atom": "Ta101", "spin": -0.38, "from_the_added_atom_angstrom": 2.7, "bonds": "O at 1.85, O at 1.97, O at 1.98, O at 1.98, O at 2.23, O at 2.30 Å"}], "other_minima": [{"uncorrected_energy_over_this_in_hse06_ev": 0.02, "unpaired_electrons": 4, "carriers": "some trapped elsewhere in the film"}], "unpaired_electrons_tried_in_either_method": [0, 2, 4], "starts": {"HSE06": 2, "r²SCAN": 13}, "largest_force_ev_per_angstrom": 0.028, "relaxed_positions_of_atoms_that_moved_over_0.15_angstrom": {"O8": [10.79, 0.91, 4.27], "O15": [0.5, 10.36, 2.14], "O16": [1.7, 1.65, 1.82], "O21": [9.13, 6.04, 2.94], "O23": [9.99, 3.61, 9.22], "O25": [9.94, 3.63, 2.65], "O37": [-0.15, 9.32, 10.71], "O54": [10.09, 0.88, 1.62], "O61": [0.07, 4.1, 0.61], "O65": [10.23, 6.57, 0.23], "O70": [9.98, 9.88, 6.87], "O73": [2.48, 10.54, 3.99], "Ta81": [9.01, 4.47, 4.13], "Ta92": [0.86, 4.27, 5.74], "Ta93": [10.44, 4.86, 1.19], "Ta101": [0.31, 0.58, 0.91], "Co105": [-0.04, 2.37, 2.84]}}]}